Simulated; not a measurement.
{"formula": "LiTa3O8", "space_group": "P2_1/c", "property": "elastic stiffness", "method": {"name": "r²SCAN, from the stresses under strains of about 1% with the atoms relaxed, at 0 K", "program": "dft", "known_error": "In our tests of r²SCAN on semiconductors and insulators without moments, the bulk modulus was typically 6% from the measured one (167 crystals), and the shear modulus 4%, mostly too high (57)."}, "notes": ["The constants are the independent ones, in Voigt's notation, with x along a and y in the plane of a and b.", "The first three moduli are a polycrystal's, as Hill's means of Reuss's and Voigt's bounds, and they give the sound speeds and the Debye temperature. The hydrostatic bulk modulus is a single crystal's, in the limit of zero pressure. The minimum conductivity is Cahill's estimate of what vibrations alone would carry in the same solid fully disordered, at high temperature, and isn't the crystal's.", "An elastically stable crystal can still have unstable vibrations.", "The values leave out spin–orbit coupling.", "The remaining notes are on the crystal's structure and ground state.", "In a wide-gap oxide of Ti, V, Nb, Ta, Mo or W, the gap in r²SCAN is typically 0 to 15% below the measured edge of absorption, by our tests."], "values": {"bulk_modulus_GPa": 120, "shear_modulus_GPa": 70.8, "young_modulus_GPa": 178, "poisson_ratio": 0.25, "elastically_stable": true, "elastic_constants_GPa": {"C11": 207, "C12": 74.8, "C13": 72.3, "C22": 230, "C23": 79.5, "C33": 197, "C44": 75.7, "C55": 59.2, "C66": 87.1, "C15": -4.7, "C25": -8.9, "C35": -2.0, "C46": -3.0}, "density_g_per_cm3": 8.2, "hydrostatic_bulk_modulus_GPa": 120, "bulk_modulus_bounds_GPa": [120, 121], "shear_modulus_bounds_GPa": [70.0, 71.5], "universal_anisotropy_index": 0.12, "bulk_over_shear_modulus": 1.7, "young_moduli_along_x_y_z_GPa": [169, 185, 158], "linear_compressibilities_along_x_y_z_per_TPa": [2.93, 2.37, 3.04], "longitudinal_sound_speed_km_per_s": 5.12, "transverse_sound_speed_km_per_s": 2.94, "mean_sound_speed_km_per_s": 3.26, "debye_temperature_K": 431, "minimum_lattice_thermal_conductivity_W_per_m_K": 1.2}, "structure": {"cell": {"a": 7.463, "b": 5.045, "c": 15.269, "beta": 107.26}, "sites": [["Li", "4e", 0.237, 0.2438, 0.0786], ["Ta", "4e", 0.0105, 0.7405, 0.1627], ["Ta", "4e", 0.2517, 0.7431, 0.4225], ["Ta", "4e", 0.498, 0.7387, 0.1666], ["O", "4e", 0.0005, 0.0634, 0.0983], ["O", "4e", 0.0854, 0.5882, 0.7844], ["O", "4e", 0.1477, 0.0652, 0.4513], ["O", "4e", 0.2345, 0.6003, 0.1545], ["O", "4e", 0.2769, 0.085, 0.8455], ["O", "4e", 0.3544, 0.6059, 0.5392], ["O", "4e", 0.4182, 0.0669, 0.2182], ["O", "4e", 0.4605, 0.5785, 0.8985]], "relaxed_in": "r²SCAN", "starting_structure": "a calculated one from the Materials Cloud three-dimensional crystals database, as copied in the data set Massive Atomic Diversity"}, "ground_state": {"method": "r²SCAN", "program": "dft", "energy_above_hull_meV_per_atom": 0, "magnetic_order": "none"}, "run_times": {"this_property": ["r²SCAN relaxation in a fixed cell for the elastic constants, 9 runs (48 atoms, 36 k-points): from 33 s (5 steps) to 1.7 min (8 steps) on 16 vCPUs (AMD EPYC), summing to 9.3 min."]}}